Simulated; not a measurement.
{"material": "amorphous Ni₅₀B₃₀W₂₀", "nominal_atomic_percent": {"B": 30.0, "Ni": 50.0, "W": 20.0}, "how_its_cells_were_made": "The learned potential PET-MAD-S 1.6 cooled 6 melts of about 100 atoms (starting temperature 3800 to 4200 K) at 100 to 120 K/ps, with its pressure corrected to DFT's, to 45% of their starting temperature, and then to 300 K in a few ps. VASP, in r²SCAN at one k-point, without spin, then relaxed each glass's atoms and volume at 0 K. So fast a quench leaves more disorder than a real glass has, and the composition may really crystallise or unmix.", "cell": "Number 3 of 6. One cell's values scatter about the glass's.", "atoms_in_the_cell": {"B": 30, "Ni": 50, "W": 20}, "structure": {"method": "A learned potential's quench, relaxed in r²SCAN by VASP.", "cubic_cell_side_angstrom": 10.058, "positions_angstrom": {"B": [[9.88, 5.07, 4.81], [4.6, 3.93, 9.37], [3.45, 4.24, 3.15], [6.72, 2.59, 1.56], [9.86, 5.45, 0.03], [9.29, 0.85, 3.2], [5.34, 7.98, 5.74], [1.23, 0.01, 8.25], [2.7, 3.92, 9.6], [9.06, 8.24, 4.6], [2.9, 5.87, 5.26], [4.88, 4.74, 2.27], [9.32, 7.25, 0.01], [6.91, 4.07, 7.46], [8.25, 7.72, 7.32], [3.93, 0.61, 3.66], [9.89, 3.06, 7.51], [2.54, 7.06, 0.6], [3.93, 1.08, 7.36], [0.97, 1.08, 3.47], [3.94, 8.96, 2.95], [1.54, 0.28, 9.94], [7.49, 0.44, 8.73], [9.8, 8.9, 0.75], [5.26, 1.89, 0.98], [5.79, 6.72, 9.91], [4.72, 2.02, 5.82], [8.58, 3.71, 4.13], [1.89, 9.01, 5.57], [1.28, 0.39, 6.54]], "Ni": [[7.97, 7.34, 3.14], [5.06, 3.18, 7.42], [5.89, 6.38, 1.98], [8.46, 4.35, 8.64], [6.36, 4.64, 0.47], [3.02, 0.93, 5.51], [7.71, 2.08, 3.16], [7.28, 7.97, 5.51], [7.62, 6.63, 9.01], [3.77, 3.36, 1.24], [0.6, 6.89, 1.47], [3.79, 7.34, 8.76], [0.18, 8.78, 7.02], [1.82, 5.89, 9.31], [2.16, 9.6, 3.64], [8.53, 1.65, 5.24], [8.75, 8.89, 9.0], [8.0, 2.18, 7.41], [3.54, 7.94, 4.84], [1.95, 8.81, 1.4], [4.49, 6.45, 6.6], [0.13, 9.96, 4.92], [5.62, 8.01, 3.62], [2.48, 2.38, 3.34], [9.31, 6.68, 5.94], [8.81, 4.08, 6.18], [9.84, 8.87, 2.74], [3.31, 4.72, 7.88], [6.96, 4.29, 2.72], [7.87, 9.71, 3.93], [3.5, 3.7, 5.48], [4.04, 5.59, 0.4], [1.8, 2.3, 0.34], [9.59, 5.13, 2.9], [9.84, 6.52, 8.24], [5.58, 5.38, 8.44], [7.77, 5.54, 4.52], [1.22, 8.27, 9.28], [7.98, 9.87, 6.82], [3.25, 9.79, 9.06], [5.74, 0.16, 9.88], [4.0, 9.1, 6.9], [8.29, 5.93, 1.2], [6.97, 5.89, 6.68], [4.08, 2.0, 9.3], [5.85, 0.86, 7.5], [1.69, 4.64, 4.07], [0.08, 2.82, 2.97], [0.67, 3.9, 9.12], [0.5, 0.77, 1.55]], "W": [[4.5, 8.27, 0.9], [5.7, 0.09, 5.13], [5.16, 5.48, 4.42], [2.09, 7.26, 7.0], [5.02, 2.6, 3.36], [6.08, 8.3, 8.05], [6.51, 3.33, 5.34], [8.09, 0.63, 1.01], [1.98, 2.16, 7.71], [0.76, 2.49, 5.43], [5.88, 0.2, 2.43], [8.87, 3.34, 0.9], [7.22, 8.22, 0.93], [3.22, 6.57, 2.74], [1.22, 4.86, 6.59], [9.7, 1.45, 9.13], [1.55, 4.57, 1.54], [6.68, 2.54, 9.38], [1.03, 7.19, 4.31], [3.42, 0.73, 1.46]]}}, "density": {"method": "The volume that VASP's r²SCAN gave after the learned potential's quench.", "known_error": "Against 31 measured amorphous metals it was 3% high on average, and its root-mean-square error in a change was 9%.", "g_per_cm3": 11.3}, "resistivity": {"method": "Calculated by the Kubo–Greenwood formula, in r²SCAN without spin, by our plane-wave PAW DFT code, at 500 eV on a shifted 3×3×3 mesh. The formula's delta function is broadened to a half-width of 0.1 eV at 1/e of its height. The conductivity is averaged over the axes. The structure is VASP's relaxed one, with no thermal motion, so the temperature enters only by the Fermi function. Spin–orbit coupling, localisation beyond the cell, and a real sample's impurities, voids and surfaces are left out.", "known_error": "It narrowly missed our bar on 93 measured amorphous metals with under 40% of Mn, Fe and Co. It was about 10% low on average, and the root-mean-square error of the logarithm was 26% (32% among films), against 53% for one constant. By a split made afterwards, the 71 that are based on transition metals give 21% against 28%, with 83% of clearly different pairs in the right order, where our bar is 85%. All ten that measure over 300 µΩ cm came out at 0.4 to 0.7 of that. Only one of the 93 held nitrogen, and none was a boride or phosphide of an early transition metal.", "at_300_k_microohm_cm": 156.0, "at_other_broadenings_microohm_cm": {"0.05 eV": 176.0, "0.2 eV": 154.0, "0.4 eV": 152.0}, "notes_on_the_results": {"cautions": ["Among the checked alloys that were calculated at 100 to 200 µΩ cm, one constant did as well as this method (22%), so a small difference from another such alloy may not be real."]}}, "density_of_states": {"method": "Our sums over the same levels, in r²SCAN without spin, by our plane-wave PAW DFT code, each broadened by exp(−x²/s²) with s = 0.15 eV, and counting both spins.", "known_error": "It wasn't checked against measurements. A measured Sommerfeld coefficient is larger than the bare one, by the electrons' coupling to vibrations and spins.", "at_the_fermi_level_per_ev_and_atom": 0.59}, "run_times": ["r²SCAN ground state and Kubo–Greenwood sums in our DFT code (100 atoms): 88 s on 16 vCPUs (AMD EPYC)."]}